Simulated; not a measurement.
{"formula": "Ba12Pd5Ag", "space_group": "C2/m", "property": "Bader charges", "method": {"name": "r²SCAN+rVV10, with Bader's analysis of the density", "program": "our DFT code", "known_error": "In our tests on over 100 crystals, our DFT code's and VASP's mean charges of an element differed by 0.01 e in the median, and by about 0.3 e at most, in perchlorates, where our DFT code's match a calculation with all the electrons."}, "notes": ["A Bader charge is not an oxidation state: in a salt it's usually smaller, and in an alloy it also counts how the atoms share the space.", "Our own script averages the atoms' charges, and gives any maximum of the density on a bond between two like atoms of a non-metal or metalloid to those atoms.", "Electrons between the atoms, as in an electride, count as an atom's unless the density has a maximum there."], "values": {"mean_charges_e": {"Ba": 0.8, "Pd": -1.65, "Ag": -1.37}, "mean_basin_volumes_Å3": {"Ba": 46.9, "Pd": 43.2, "Ag": 47.2}}, "structure": {"cell": {"a": 7.968, "b": 13.81, "c": 15.253, "beta": 79.95}, "sites": [["Ba", "4i", 0.1118, 0, 0.6179], ["Ba", "4i", 0.2958, 0, 0.1134], ["Ba", "8j", 0.2046, 0.1665, 0.8865], ["Ba", "8j", 0.1347, 0.3257, 0.6179], ["Pd", "2a", 0, 0, 0], ["Pd", "4g", 0, 0.3332, 0], ["Pd", "4h", 0, 0.1666, 0.5], ["Ag", "2d", 0, 0.5, 0.5]], "relaxed_in": "r²SCAN+rVV10", "starting_structure": "a calculated one from the Alexandria database"}, "ground_state": {"method": "r²SCAN+rVV10", "program": "our DFT code", "energy_above_hull_meV_per_atom": 15, "magnetic_order": "none"}, "run_times": {"this_property": ["Our DFT code, r²SCAN+rVV10 single point with Bader charges (18 atoms, 120 k-points): 51 s on 16 vCPUs (AMD EPYC)."]}}